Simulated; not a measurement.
{"formula": "EuO", "space_group": "Fm-3m", "property": "sound speeds, the Debye temperature, and rough estimates of the thermal conductivity", "method": {"name": "Christoffel's equation for sound, starting from the crystal as relaxed in revPBE+D3", "program": "dft", "run_in": "revPBE+D3", "by_quantity": ["Debye temperature, longitudinal speed of sound, transverse speed of sound: revPBE+D3, from the elastic constants"], "in_general": "The elastic constants, from strained cells in the ground state's own method, give the speeds and the Debye temperature. Cahill's model gives the conductivity of a glass, and Slack's formula a rough one for the crystal, with no scattering calculated and the anharmonicity guessed from Poisson's ratio. In our test on 51 measured crystals, with r²SCAN's elastic constants, Slack's was typically off by a factor of 2.6, either way. The ground state's own program gives the stresses. Our own scripts fit the elastic constants to them, and apply the published formulas.", "caveats": ["The ground state's runs didn't search the filling of the open d or f shell, so a state of lower energy, perhaps with a gap, may have been missed."]}, "structure": {"cell": {"a": 5.021}, "sites": [["Eu", "4a", 0, 0, 0], ["O", "4b", 0.5, 0.5, 0.5]], "relaxed_in": "revPBE+D3", "starting_structure": "a measured one from the Crystallography Open Database"}, "values": {"longitudinal_sound_speed_of_a_polycrystal_in_km/s": 4.62, "shear_sound_speed_of_a_polycrystal_in_km/s": 2.74, "Debye_mean_of_the_sound_speeds_in_km/s": 3.02, "highest_sound_speed_in_any_direction_in_km/s": 4.96, "lowest_sound_speed_in_any_direction_in_km/s": 2.49, "acoustic_impedance_of_a_polycrystal_in_MRayl": 40.7, "Debye_temperature_from_the_elastic_constants_in_K": 358, "least_lattice_thermal_conductivity_at_300_K_by_Cahill's_model_in_W/(m_K)": 0.82, "lattice_thermal_conductivity_at_300_K_by_Slack's_formula_in_W/(m_K)": null}, "notes_on_the_results": {"notes": ["Sound, from the elastic constants by the DFT code's revPBE+D3: in a polycrystal 4.62 km/s lengthwise and 2.74 in shear, from a bulk modulus of 99.9 GPa, a shear modulus of 66.1 GPa and a density of 8.82 g/cm³. Its acoustic impedance is 40.7 MRayl.", "The three waves' speeds in km/s are 4.96, 2.49 and 2.49 along a. Over all directions they range from 2.49 to 4.96.", "Debye temperature: 358 K, from a mean speed of 3.02 km/s, which is over the single crystal's directions and weights the slowest waves most.", "Cahill's model gives 0.82 W/(m K) at 300 K for the conductivity that its lattice would have as a glass, which is roughly the least that it could have.", "In revPBE+D3 it is a metal, whose electrons carry and scatter heat, so Slack's estimate is left out."]}, "run_times": {"this_calculation": ["revPBE+D3 relaxation in a fixed cell for the elastic constants, 2 runs (2 atoms, 23×23×23 k-mesh, spin-polarised, 1 step): 13 to 20 s each on 16 vCPUs (Intel Xeon).", "revPBE+D3 relaxation in a fixed cell for the elastic constants (2 atoms, 23×23×23 k-mesh, spin-polarised, 1 step): 9 s on 4 vCPUs (Intel Xeon).", "Together these used 9.4 vCPU-minutes."]}}